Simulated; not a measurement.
{"formula": "K2UI2Cl4", "space_group": "C2/m", "property": "effective masses", "method": {"name": "r²SCAN+U without spin–orbit coupling or phonons, as the bare bands' conductivity masses, averaged over each edge's carriers at 300 K", "program": "The DFT code and BoltzTraP2 26.3.1"}, "notes": ["A carrier's mass is the harmonic mean over directions.", "The distance to the next band is the least at one k-point, among the states within 0.1 eV of the edge.", "A density-of-states mass is that of one band with both spins which would hold as many carriers.", "The moments are held in their order, which a real crystal may have lost at 300 K. Another order, even of nearly the same energy, can halve or double a heavy mass.", "Values are capped at 50 mₑ. A heavier mass is only rough, and the interpolation's noise can make it far too light.", "These masses can depend strongly on the U, and with the same U two codes differed by a quarter in one of our tests. Real carriers in such a crystal may hop as small polarons, which are left out.", "In reality an actinide's 5f bands are much changed by spin–orbit coupling and by correlation, which are left out, so the figures for any edge that is made of them are only a rough guide.", "Coordinates of k are in the reciprocal axes of the conventional cell.", "The remaining notes are on the crystal's structure and ground state.", "The ground state's moments on uranium are the spins alone, without the orbital moments that spin–orbit coupling brings. The real moments on uranium, and their order, may be quite different, or they may vanish.", "In our tests on UO₂, CeO₂ and CeF₃, the gap in r²SCAN+U was about 1 to 3 eV too narrow (against the measured gaps in Chen and Kaltsoyannis, J. Phys. Chem. C 126, 11426, 2022; Lukens et al., Chemical Science, 2023; and Itoh et al., Journal of Luminescence, 2009).", "With spin–orbit coupling a gap in r²SCAN+U is usually too narrow, so it needn't be nearer the real one than the gap without.", "r²SCAN+U can choose the wrong magnetic order, or give one to a crystal that really has none."], "caution": "Some of these results are doubtful; see the notes after them.", "values": {"electron_mass_mₑ": "over 50", "electron_masses_by_direction_mₑ": {"along b": "over 50", "at 6° from a": "over 50", "at 6° from the normal to the ab plane": "over 50"}, "electron_density_of_states_mass_mₑ": 16, "effective_density_of_conduction_states_at_300_K_per_cm3": 1.6e+21, "conduction_bottom_at": "near k = (0, 0.63, 0)", "distance_to_the_next_conduction_band_of_its_spin_eV": 0.35, "distance_to_the_conduction_bottom_of_the_other_spin_eV": 0.98, "hole_mass_mₑ": 3.2, "hole_masses_by_direction_mₑ": {"at 21° from the normal to the ab plane": 2.0, "along b": 3.1, "along [10−1]": 7.9}, "hole_density_of_states_mass_mₑ": 1.8, "effective_density_of_valence_states_at_300_K_per_cm3": 6e+19, "valence_top_at": "Γ", "distance_to_the_next_valence_band_of_its_spin_eV": 0.08, "distance_to_the_valence_top_of_the_other_spin_eV": 0.51}, "structure": {"cell": {"a": 13.416, "b": 7.419, "c": 8.12, "beta": 123.46}, "sites": [["K", "4i", 0.2462, 0, 0.79], ["U", "2a", 0, 0, 0], ["I", "4i", 0.2574, 0, 0.3602], ["Cl", "8j", 0.0631, 0.2463, 0.844]], "relaxed_in": "r²SCAN+U (U = 1 eV on uranium)", "starting_structure": "a calculated one from the Alexandria database"}, "ground_state": {"method": "r²SCAN+U", "program": "dft", "energy_above_hull_meV_per_atom": 9, "magnetic_order": "ferromagnetic", "kind_of_order_is_decided_in_this_method": false}, "notes_on_the_results": {"notes": ["Electrons, whose edge lies at a point near k = (0, 0.63, 0): 76 mₑ along b, 150 at 6° from a and 430 at 6° from the normal to the ab plane, with a harmonic mean of 130. Their density-of-states mass, that of one band with both spins which would hold as many carriers as all their valleys do, is 16.3 mₑ. At the edge's own wavevector, the next band of its spin lies 0.41 eV higher. Among the states within 0.1 eV of the edge, that vertical distance falls to about 0.35 eV. The other spin's edge lies about 0.98 eV higher.", "The gap of these bands, 1.56 eV, is well under HSE06's, 2.83, so their edges may be other states than the real ones, or have other shapes.", "The remaining notes are on the crystal's structure and ground state.", "The magnetic order is undecided, since the lowest states are too close to rank with confidence. The spins lie 7.4 Å or more apart and hardly couple, so they would be paramagnetic at all but the lowest temperatures.", "The gap depends on the order: in r²SCAN+U and on the same k-points, another state, with opposed spins and no net moment, has a gap that is 0.08 eV wider."], "on_the_method": {"known_error": "We have no test on magnets or on bands as narrow as its electrons' and holes', whose masses depend strongly on the functional and the U, and whose real carriers often hop as small polarons."}}, "run_times": {"this_property": ["r²SCAN+U single point with band energies, 5 runs (9 atoms, 128 k-points, spin-polarised): from 31 s (bands at 65 k-points) to 1.9 min (bands at 320 k-points) on 16 vCPUs, summing to 6.5 min.", "BoltzTraP2, band interpolation and Boltzmann transport (9 atoms, 5 bands, 325 irreducible k-points): 4 s on 4 vCPUs (Intel Xeon).", "Together these used 1.7 vCPU-hours."]}}